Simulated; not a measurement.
{"formula": "NiRhF4", "space_group": "P-1", "property": "magnetic ground state among collinear orders", "method": {"name": "r²SCAN+U (U = 2.4 eV on Ni)", "program": "dft", "known_error": "On oxides and halides with a U in our tests, it told rightly whether a magnet has a net moment or is an antiferromagnet in 158 of 184, missed measured ordered moments by 0.3 μB on average, and gave an order to 10 of 11 that really have none. Its competing phases and elements may have used any of our builds. Put on one zero, their energies agreed within 0.13 meV per atom in nine of ten, but about one magnetic run in fifty ended in another state."}, "notes": ["The moments are spins alone, and a site's is that within a sphere whose radius is about 0.4 of its atom's shortest bond.", "A label such as F2 counts that element's sites, in the structure's order.", "In our tests on five chlorides and bromides, the gap in r²SCAN with a U was up to 1.5 eV too narrow. We have tested no fluoride, whose gap may be several eV too narrow."], "caution": "Some of these results are doubtful; see the notes after them.", "values": {"magnetic_order": "antiferromagnetic", "kind_of_order_is_decided_in_this_method": false, "net_moment_μB_per_formula_unit": 0.0, "site_moments_μB": {"Ni": [1.72, -1.72], "Rh": [0.04, -0.04], "F2": [0.06, -0.06]}}, "structure": {"cell": {"a": 4.379, "b": 5.163, "c": 6.696, "alpha": 75.42, "beta": 72.5, "gamma": 89.64}, "sites": [["Ni", "2i", 0.051, 0.3004, 0.3698], ["Rh", "2i", 0.3593, 0.1191, 0.865], ["F", "2i", 0.03, 0.8035, 0.8945], ["F", "2i", 0.1827, 0.376, 0.6098], ["F", "2i", 0.2941, 0.9647, 0.3862], ["F", "2i", 0.401, 0.5475, 0.1709]], "relaxed_in": "r²SCAN+U (U = 2.4 eV on Ni)", "starting_structure": "a calculated one from the Alexandria database"}, "ground_state": {"method": "r²SCAN+U", "program": "dft", "energy_above_hull_meV_per_atom": 149}, "notes_on_the_results": {"notes": ["As its structure relaxed, its spins took another pattern, or gathered on other atoms, than in any order that was first compared. In most such crystals with a gap, another of our runs found a state with parallel spins that lay nearly as low, or lower. So its lead over parallel spins may not measure their coupling, and the kind of order isn't decided.", "By their coarse meshes of k-points, the list's energies can be several meV off.", "The crystal's relaxation began in space group C2/c with 12 atoms in the primitive cell, and didn't keep that symmetry.", "Spins are parallel out to 2.97 Å, and opposed in all of the Ni–Ni pairs at 3.11 Å and in all at 4.38 Å. The spins form alternating (1 1 −1) layers, 2.4 Å apart.", "This is the lowest state found from 35 collinear starts. The list's distances and energies, per Ni, are from rougher runs with fewer k-points, on one structure from earlier in the search, far from the final one. The order that ends lowest has half of Ni–Ni at 3.05 Å opposed. With the two compared states relaxed and with the full k-points, this state lies 458 meV per Ni below parallel spins. The order that is lowest in the list ends 427 meV per Ni above this one. The list leaves out further states, from −27 up. In the list, the states at −43 and 0 are metals.", "This order ends lower than any in the list, after a relaxation that strains the crystal by up to 8.1% and shifts atoms by up to 0.37 Å.", "A start with parallel spins that is relaxed from this order's structure ends 2.2 meV per Ni above it. So the larger difference holds a change of structure, and isn't only a coupling of the spins."]}}